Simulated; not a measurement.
{"formula": "Nb3Sb", "space_group": "Pm-3n", "property": "pair of antisites", "of": {"defect": "Nb and Sb on each other's sites", "charge": 0}, "method": {"name": "r²SCAN supercell, relaxed in a fixed cell", "program": "dft", "known_error": "It wasn't checked against measurement; in our tests larger cells changed it by up to 0.52 eV, and may change it by more where the two atoms aren't neighbours or leave their sites."}, "notes": ["Two nearby atoms of unlike elements, from among Nb and Sb, were exchanged in a supercell of 64 atoms that repeats every 10.6 Å, and all atoms were relaxed in the fixed cell.", "The values leave out spin–orbit coupling."], "structure": {"cell": {"a": 5.281}, "sites": [["Nb", "6c", 0.25, 0, 0.5], ["Sb", "2a", 0, 0, 0]], "relaxed_in": "r²SCAN", "starting_structure": "a measured one from the Crystallography Open Database"}, "values": {"energy_to_exchange_two_nearby_atoms_eV": 2.92}, "ground_state": {"method": "r²SCAN", "program": "dft", "energy_above_hull_meV_per_atom": 0, "magnetic_order": "none"}, "notes_on_the_results": {"notes": ["The pair is Nb–Sb (2.95 Å), whose exchange takes 2.92 eV.", "The mean distance to the atoms that were nearest to each site goes from 2.85 to 2.94 Å with Sb on Nb's site (3 Nb and 3 Sb, which end at 2.68 to 3.28 Å) and from 2.95 to 2.93 Å with Nb on Sb's site (1 Sb and 11 Nb, which end at 2.78 to 3.09 Å). Those atoms are each site's nearest before the swap, and needn't be so afterwards.", "A learned potential (PET-OMat) gave DFT its first guess, and found no other low minimum by pushing the atoms around this pair, leaving aside any in which it goes back."]}, "run_times": {"this_property": ["The learned potential PET-OMat, relaxations of a supercell with an antisite pair (64 atoms, 1 defect position): 24 s on 16 vCPUs (AMD EPYC).", "r²SCAN relaxation in a fixed cell, 2 runs (64 atoms, 3×3×3 k-mesh): 72 s (4 steps) and 2.6 min (6 steps) on 16 vCPUs (Intel Xeon).", "r²SCAN single point, 3 runs (64 atoms): from 2.2 min to 3.6 min (both of those: 3×3×3 k-mesh, spin-polarised) on 16 vCPUs (Intel Xeon), summing to 8.9 min.", "r²SCAN single point, 2 runs (8 atoms): 6 s (6×6×6 k-mesh) and 13 s (1,024 k-points) on 4 vCPUs (Intel Xeon).", "Together these used 3.5 vCPU-hours.", "Its runs, timed or not, include those on the perfect crystal."]}}